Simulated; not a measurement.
{"formula": "SrCuSeF", "space_group": "P4/nmm", "property": "point defect", "of": {"defect": "interstitial H"}, "method": {"name": "r²SCAN supercell at one k-point, searched from several starting structures in PBEsol, relaxed in VASP, given its energies by single points in our DFT code, corrected for its size, and set against HSE06's band edges", "program": "VASP 6.6.1 for the supercells' structures, with our DFT code for their energies, our DFT code for the band edges and the permittivity, and pydefect 0.10.1 for the correction", "known_error": "Hydrogen's levels were 0.07 eV from measured ones on average in eight semiconductors; formation energies were 0.5 eV off for Schottky and Frenkel pairs, nearly all in halides, and a like calculation of neutral oxygen vacancies was 0.8 eV off. All those tests but the oxygen vacancies' had VASP's energies for the supercells, and not our DFT code's. The cells weren't relaxed again in our DFT code, which would usually change the energies only slightly. A capture's relaxation and emission peak are more sensitive to that."}, "notes": ["Charges from +1 to −1 were calculated, in a supercell of 64 atoms whose images lie 11.5 Å apart. There, at one mean-value k-point, away from Γ, VASP relaxed twelve defect structures with PBEsol, and then, with r²SCAN, the best at each charge that the defect held. A relaxation stops, often at its first step in the second functional, once it is predicted to gain under 4 meV more in the first or 8 meV in the second, and that gain is counted. One that runs out of steps may have up to 50 meV left. The size correction (after Kumagai and Oba) uses a static permittivity of 11.5 to 12.7 by axis.", "H₂ is taken as no richer than at 1000 K and 1 bar, and all else is at 0 K. Steam and hydrogen's other gaseous compounds are counted only as solids at 0 K, so in a crystal that hydrogen reduces easily the true formation energy is higher.", "Only its likeliest places were calculated, so a lower one may have been missed. Only the nearest neighbours are listed, so longer bonds may be left out. HSE06 often makes so wide a gap too narrow, by a few tenths of an eV or, in the widest, by over 2 eV, so levels may lie further from one edge or both than is given, and one just inside the true gap may be missed. The edges' error also passes into the formation energies of charged states, and of those with a shallow or localised carrier.", "The remaining notes are on the crystal's structure and ground state.", "r²SCAN puts Cu's and Ag's filled d levels too high, so such a compound's gap is typically 0.6 to 1.1 eV too narrow, and can close."], "values": {"host_band_gap_eV": 2.49, "stable_charges": [1, 0, -1], "transition_levels": [{"charges": "+1/0", "above_valence_band_eV": 0.84, "below_conduction_band_eV": 1.65}, {"charges": "0/-1", "above_valence_band_eV": 1.47, "below_conduction_band_eV": 1.01}], "formation_energy_with_fermi_level_at_valence_band_top_eV": {"+1": 1.37, "0": 2.21, "-1": 3.68}, "formation_energy_with_fermi_level_in_mid_gap_eV": 2.21, "growth_for_these_energies": {"favours_the_defect": "most", "chemical_potentials_from_elements_at_0_K_eV": {"H": -0.71}, "in_equilibrium_with": ["H₂ gas at 1000 K and 1 bar"]}, "unpaired_electrons": {"+1": 0, "0": 1, "-1": 0}, "capture_of_a_carrier": {"charge_before": -1, "captures": "hole", "zero_phonon_line_eV": 1.47, "relaxation_energy_eV": 0.42, "mean_phonon_energy_meV": 83, "huang_rhys_factor": null, "classical_barrier_to_nonradiative_capture_eV": null, "emission_peak_if_radiative_eV": 1.05, "emission_width_at_300_K_eV": 0.46}}, "structure": {"origin_choice": 2, "cell": {"a": 4.05, "c": 8.846}, "sites": [["Sr", "2c", 0.25, 0.25, 0.3392], ["Cu", "2a", 0.75, 0.25, 0], ["Se", "2c", 0.25, 0.25, 0.8318], ["F", "2b", 0.75, 0.25, 0.5]], "relaxed_in": "r²SCAN", "starting_structure": "a calculated one from the Materials Project"}, "ground_state": {"method": "r²SCAN", "program": "our DFT code", "energy_above_hull_meV_per_atom": 0, "magnetic_order": "none"}, "notes_on_the_results": {"notes": ["Aligned by the mean electrostatic potential, HSE06's valence-band top lies 0.64 eV below r²SCAN's, and its conduction-band bottom 0.09 eV above r²SCAN's, whose gap is 1.76 eV with the supercell's settings. Unless it is said below, a deep level stays put while those edges move, so its depth changes by that edge's shift.", "The formation energies and levels are from single points in our DFT code with r²SCAN, at the same k-point, on the structures that VASP relaxed: the perfect cell's and the defect's at charges of +1, 0 and −1. The elements' energies are our DFT code's too, as the chemical potentials are. The structures, the spins, the orbitals that decide which states count and the relaxation that follows a capture are VASP's. So are r²SCAN's own gap and band edges above.", "At a charge of +1, it has 1 Se at 1.51 Å. At a charge of 0, with one unpaired electron and 70% of the atoms' spin on three Cu, one Se and one H, it has 4 Cu at 1.73 to 2.32 Å and 1 Sr at 2.36 Å. At a charge of −1, it has 4 Cu at 1.78 to 2.15 Å and 1 Sr at 2.23 Å.", "At a charge of −1 the defect can capture a hole from the valence-band top, which frees 1.47 eV. The atoms then move, by 2.1 amu^½ Å in mass-weighted distance, and give 0.42 eV to phonons, so the emission peaks at 1.05 eV. Of that relaxation, 0.19 eV is the correction for the cell's size, mostly for the ions' polarisation beyond it. The motion and its forces are only those within the cell. By the forces that set off that motion, the phonons' mean energy is 83 meV. That makes the band 0.44 eV wide at half its height in the cold, and 0.46 eV at 300 K. The classical barrier to capture and the Huang–Rhys factor are too sensitive to the small forces that were left on the initial structure to be given. Any error in HSE06's gap passes into these energies. Stiff modes rule the phonons' mean energy, so a Huang–Rhys factor made from it would be a lower bound. In our tests in GaN, this method's emission peaks were 0.15 to 0.9 eV too low."]}, "run_times": {"this_property": ["Our DFT code, r²SCAN single point, 5 runs: from 6 s (8 atoms, 64 k-points) to 61 s (65 atoms, 1 k-point, spin-polarised) on 4 vCPUs, summing to 3.2 min.", "Our DFT code, HSE06 single point (8 atoms, 64 k-points): 15 s on 16 vCPUs (AMD EPYC).", "Our DFT code, r²SCAN single point with band energies (8 atoms, 128 k-points, bands at 4 k-points): 8 s on 4 vCPUs (AMD EPYC).", "Our DFT code, r²SCAN DFPT Γ-point phonons, permittivity and Born charges with their ground state (8 atoms, 100 k-points, further k-points of its own for the field's response): 36 s on 16 vCPUs (AMD EPYC).", "pydefect, finite-size charge corrections, 13 runs: 2 to 3 s each on 4 vCPUs (Intel Xeon), summing to 30 s.", "Its runs, timed or not, include those on the perfect crystal, and any on an element, but not those behind its hull of competing phases."]}}